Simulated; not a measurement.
{"formula": "CsZn2NpCl8", "space_group": "R-3", "property": "effective masses", "method": {"name": "r²SCAN+rVV10 without spin–orbit coupling or phonons, as the bare bands' conductivity masses, averaged over each edge's carriers at 300 K", "program": "The DFT code and BoltzTraP2 26.3.1"}, "notes": ["A carrier's mass is the harmonic mean over directions.", "The distance to the next band is the least at one k-point, among the states within 0.1 eV of the edge.", "A density-of-states mass is that of one band with both spins which would hold as many carriers.", "The moments are held in their order, which a real crystal may have lost at 300 K. Another order, even of nearly the same energy, can halve or double a heavy mass.", "Values are capped at 50 mₑ. A heavier mass is only rough, and the interpolation's noise can make it far too light.", "In reality an actinide's 5f bands are much changed by spin–orbit coupling and by correlation, which are left out, so the figures for any edge that is made of them are only a rough guide.", "Coordinates of k are in the reciprocal axes of the conventional cell.", "The remaining notes are on the crystal's structure and ground state.", "A partly filled 5f shell has several states in r²SCAN, and a calculation can end in one that is up to 0.1 eV per atom above the lowest, with another gap and another ranking of the magnetic orders.", "The ground state's moments on neptunium are the spins alone, without the orbital moments that spin–orbit coupling brings. The real moments on neptunium, and their order, may be quite different, or they may vanish.", "r²SCAN puts the filled 5f levels of neptunium too high and the empty ones too low, so the real gap may be much wider than r²SCAN's, as it was by 1.5 to 2 eV in our tests of three dioxides.", "r²SCAN+rVV10 can choose the wrong magnetic order, or give one to a crystal that really has none."], "caution": "Some of these results are doubtful; see the notes after them.", "structure": {"cell": {"a": 6.405, "c": 28.137}, "sites": [["Cs", "3a", 0, 0, 0], ["Zn", "6c", 0, 0, 0.2557], ["Np", "3b", 0, 0, 0.5], ["Cl", "6c", 0, 0, 0.3332], ["Cl", "18f", 0.0167, 0.3398, 0.7756]], "relaxed_in": "r²SCAN+rVV10", "starting_structure": "a calculated one from the Alexandria database"}, "values": {"electron_mass_mₑ": "over 50", "electron_masses_by_direction_mₑ": {"in the ab plane": "over 50", "along c": "over 50"}, "electron_density_of_states_mass_mₑ": 21, "effective_density_of_conduction_states_at_300_K_per_cm3": 2.5e+21, "conduction_bottom_at": "zone-boundary point k = (0, 0, 1.5)", "distance_to_the_next_conduction_band_of_its_spin_eV": 0.12, "distance_to_the_conduction_bottom_of_the_other_spin_eV": 0.8, "hole_mass_mₑ": "over 50", "hole_masses_by_direction_mₑ": {"in the ab plane": "over 50", "along c": "over 50"}, "hole_density_of_states_mass_mₑ": 19, "effective_density_of_valence_states_at_300_K_per_cm3": 2.1e+21, "valence_top_at": "Γ", "distance_to_the_next_valence_band_of_its_spin_eV": 0.1, "distance_to_the_valence_top_of_the_other_spin_eV": 1.64}, "ground_state": {"method": "r²SCAN+rVV10", "program": "dft", "energy_above_hull_meV_per_atom": 51, "magnetic_order": "ferromagnetic", "kind_of_order_is_decided_in_this_method": false}, "notes_on_the_results": {"notes": ["The conduction band comes within 0.02 eV of its bottom at Γ too.", "Electrons, whose edge lies at the zone-boundary point k = (0, 0, 1.5): 700 mₑ in the ab plane and 1800 along c, with a harmonic mean of 870. Their band comes within 0.02 eV of that edge at Γ, where the gap counts as direct. Their density-of-states mass, that of one band with both spins which would hold as many carriers as all their valleys do, is 21.5 mₑ. At the edge's own wavevector, the next band of its spin lies 0.15 eV higher. Among the states within 0.1 eV of the edge, that vertical distance falls to about 0.12 eV. The other spin's edge lies about 0.80 eV higher.", "Holes, whose edge lies at Γ: 680 mₑ in the ab plane and 460 along c, with a harmonic mean of 590. Their density-of-states mass, that of one band with both spins which would hold as many carriers as all their valleys do, is 19.2 mₑ. At the edge's own wavevector, the next band of its spin lies 0.12 eV lower. Among the states within 0.1 eV of the edge, that vertical distance falls to about 0.10 eV. The other spin's edge lies about 1.64 eV lower.", "The gap of these bands, 1.94 eV, is well under HSE06's, 3.88, so their edges may be other states than the real ones, or have other shapes.", "The remaining notes are on the crystal's structure and ground state.", "The crystal's relaxation moved far from the starting structure.", "The magnetic order is undecided, since the lowest states are too close to rank with confidence."], "on_the_method": {"known_error": "We have no test on magnets or on bands as narrow as its electrons' and holes', whose masses depend strongly on the functional, and whose real carriers often hop as small polarons."}}, "run_times": {"this_property": ["r²SCAN+rVV10 single point with band energies, 4 runs (12 atoms, 200 k-points, spin-polarised): from 41 s (bands at 35 k-points) to 2.8 min (bands at 320 k-points) on 16 vCPUs, summing to 5.4 min.", "BoltzTraP2, band interpolation and Boltzmann transport (12 atoms, 7 bands, 35 irreducible k-points): 4 s on 4 vCPUs (AMD EPYC).", "Together these used 86 vCPU-minutes."]}}